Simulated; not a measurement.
{"formula": "MgZnSn2As4", "space_group": "I-4", "property": "point defect", "of": {"defect": "As vacancy"}, "method": {"name": "r²SCAN+rVV10 supercell at one k-point, searched from several starting structures in PBEsol, corrected for its size, and set against HSE06's band edges", "program": "VASP 6.6.1, with our DFT code for the band edges and the permittivity, and pydefect 0.10.1 for the correction", "known_error": "Seven anion vacancies' levels were 0.6 eV from measured ones on average; formation energies were 0.5 eV off for Schottky and Frenkel pairs, nearly all in halides, and a like calculation of neutral oxygen vacancies was 0.8 eV off."}, "notes": ["Charges from +3 to −1 were calculated, in a supercell of 48 atoms whose images lie 11.1 Å apart. There, at one mean-value k-point, away from Γ, VASP relaxed twelve defect structures with PBEsol, and then, with r²SCAN+rVV10, the best at each charge that the defect held. A relaxation stops, often at its first step in the second functional, once it is predicted to gain under 4 meV more in the first or 8 meV in the second, and that gain is counted. One that runs out of steps may have up to 50 meV left. The size correction (after Kumagai and Oba) uses a static permittivity of 13.6 to 14.1 by axis."], "caution": "The crystal's structure or ground state is in some doubt; see the notes after the results.", "structure": {"cell": {"a": 5.942, "c": 11.848}, "sites": [["Mg", "2a", 0, 0, 0], ["Zn", "2c", 0, 0.5, 0.25], ["Sn", "2b", 0, 0, 0.5], ["Sn", "2d", 0, 0.5, 0.75], ["As", "8g", 0.2376, 0.2593, 0.1288]], "relaxed_in": "r²SCAN+rVV10", "starting_structure": "a calculated one from the Open Quantum Materials Database"}, "values": {"host_band_gap_eV": 0.97, "stable_charges": [1, 0, -1], "transition_levels": [{"charges": "+1/0", "above_valence_band_eV": 0.3, "below_conduction_band_eV": 0.67}, {"charges": "0/-1", "above_valence_band_eV": 0.56, "below_conduction_band_eV": 0.41}], "formation_energy_with_fermi_level_at_valence_band_top_eV": {"+1": 1.34, "0": 1.64, "-1": 2.2}, "formation_energy_with_fermi_level_in_mid_gap_eV": 1.64, "growth_for_these_energies": {"favours_the_defect": "most", "chemical_potentials_from_elements_at_0_K_eV": {"As": -0.23}, "in_equilibrium_with": ["the phases into which the crystal would decompose, in its place", "elemental Sn", "solid ZnSnAs₂ from the Materials Project", "solid Mg₃As₂ from the Materials Project"]}, "opposite_growth": {"chemical_potentials_from_elements_at_0_K_eV": {"As": -0.03}, "in_equilibrium_with": ["the phases into which the crystal would decompose, in its place", "solid ZnSnAs₂ from the Materials Project", "solid MgAs₄ from the Materials Project", "solid SnAs₃ (structure by analogy)"], "adds_to_formation_energy_eV": 0.2}, "unpaired_electrons": {"+1": 0, "0": 1, "-1": 0}, "capture_of_a_carrier": {"charge_before": -1, "captures": "hole", "zero_phonon_line_eV": 0.56, "relaxation_energy_eV": 0.13, "mean_phonon_energy_meV": 17, "huang_rhys_factor": 7.8, "classical_barrier_to_nonradiative_capture_eV": 0.34, "emission_peak_if_radiative_eV": 0.42, "emission_width_at_300_K_eV": 0.2}}, "ground_state": {"method": "r²SCAN+rVV10", "program": "our DFT code", "energy_above_hull_meV_per_atom": 8, "magnetic_order": "none"}, "notes_on_the_results": {"notes": ["Aligned by the mean electrostatic potential, HSE06's valence-band top lies 0.18 eV below r²SCAN+rVV10's, and its conduction-band bottom 0.17 eV above r²SCAN+rVV10's, whose gap is 0.62 eV with the supercell's settings. These values leave out spin–orbit coupling, which narrows the ground state's gap by 0.08 eV. Unless it is said below, a deep level stays put while those edges move, so its depth changes by that edge's shift.", "At a charge of +1, its nearest Zn (at first 2.47 Å away) moves about 0.5 Å outwards, its nearest Mg (at first 2.59 Å away) moves about 0.2 Å inwards, and its 2 nearest Sn (at first 2.61 Å away) move by 0.1 to 0.4 Å inwards. At a charge of 0, with one unpaired electron and 57% of the atoms' spin on two Sn and two As, its nearest Zn (at first 2.47 Å away) moves about 0.5 Å outwards, its nearest Mg (at first 2.59 Å away) moves about 0.45 Å inwards, and its 2 nearest Sn (at first 2.61 Å away) move about 0.3 Å inwards. At a charge of −1, its nearest Zn (at first 2.47 Å away) moves about 0.5 Å outwards, its nearest Mg (at first 2.59 Å away) moves about 0.55 Å inwards, and its 2 nearest Sn (at first 2.61 Å away) move about 0.35 Å inwards.", "These energies put the crystal 8 meV per atom above its competing phases of other formulas, which is within the functional's error, so it is taken as level with them, which narrows the chemical potentials' range or fixes them.", "At a charge of −1 the defect can capture a hole from the valence-band top, which frees 0.56 eV. The atoms then move, by 3.4 amu^½ Å in mass-weighted distance, and give 0.13 eV to phonons, so the emission peaks at 0.42 eV. Of that relaxation, 0.02 eV is the correction for the cell's size, mostly for the ions' polarisation beyond it. The motion and its forces are only those within the cell. By the forces that set off that motion, the phonons' mean energy is 17 meV, and so the Huang–Rhys factor is 7.8. That makes the band 0.11 eV wide at half its height in the cold, and 0.20 eV at 300 K. The two states' parabolas cross 0.34 eV up, which is the classical barrier to capture without light. Any error in HSE06's gap passes into these energies. Stiff modes rule the phonons' mean energy, so the Huang–Rhys factor is a lower bound. In our tests in GaN, this method's emission peaks were 0.15 to 0.9 eV too low.", "The remaining notes are on the crystal's structure and ground state.", "At its size, the gap in r²SCAN+rVV10 is typically 20 to 40% too narrow, by our tests, and can be under half the real one."]}, "run_times": {"this_property": ["Our DFT code, r²SCAN single point, 2 runs (8 atoms): 8 s (4×4×4 k-mesh) and 13 s (200 k-points) on 4 vCPUs.", "Our DFT code, r²SCAN single point with band energies, 3 runs (8 atoms): from 9 s (5×5×5 k-mesh, bands at 4 k-points) to 29 s (128 k-points, bands at 97 k-points) on 4 vCPUs (AMD EPYC), summing to 49 s.", "Our DFT code, HSE06 single point with band energies (8 atoms, 75 k-points, bands at 1 k-point): 51 s on 16 vCPUs (AMD EPYC).", "Our DFT code, r²SCAN DFPT Γ-point phonons, permittivity and Born charges with their ground state (8 atoms, 200 k-points, further k-points of its own for the field's response): 2.3 min on 16 vCPUs (AMD EPYC).", "pydefect, finite-size charge corrections, 12 runs: 2 to 4 s each on 4 vCPUs, summing to 36 s.", "Its runs, timed or not, include those on the perfect crystal, and any on an element, but not those behind its hull of competing phases."]}}